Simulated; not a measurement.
{"formula": "CoP2O7", "space_group": "P-1", "property": "effective masses", "method": {"name": "r²SCAN+U without spin–orbit coupling or phonons, as the bare bands' conductivity masses, averaged over each edge's carriers at 300 K", "program": "The DFT code and BoltzTraP2 26.3.1"}, "notes": ["A carrier's mass is the harmonic mean over directions.", "The distance to the next band is the least at one k-point, among the states within 0.1 eV of the edge.", "The moments are held in their order, which a real crystal may have lost at 300 K. Another order, even of nearly the same energy, can halve or double a heavy mass.", "Values are capped at 50 mₑ. A heavier mass is only rough, and the interpolation's noise can make it far too light.", "These masses can depend strongly on the U, and with the same U two codes differed by a quarter in one of our tests. Real carriers in such a crystal may hop as small polarons, which are left out.", "The remaining notes are on the crystal's structure and ground state.", "In our tests on oxides, the gap in r²SCAN with a U missed measured ones by 0.5 eV on average, and was about as often too wide as too narrow.", "r²SCAN+U can choose the wrong magnetic order, or give one to a crystal that really has none."], "caution": "Some of these results are doubtful; see the notes after them.", "values": {"electron_mass_mₑ": 13, "electron_masses_by_direction_mₑ": {"along a": 4.4, "at 8° from c": "over 50", "at 7° from the normal to the ac plane": "over 50"}, "electron_density_of_states_mass_mₑ": 9.0, "effective_density_of_conduction_states_at_300_K_per_cm3": 6.8e+20, "distance_to_the_next_conduction_band_of_its_spin_eV": 0.08, "hole_mass_mₑ": 8.1, "hole_masses_by_direction_mₑ": {"at 11° from [011]": 4.4, "at 15° from the normal to the bc plane": 7.8, "at 13° from [01−1]": "over 50"}, "hole_density_of_states_mass_mₑ": 7.4, "effective_density_of_valence_states_at_300_K_per_cm3": 5.1e+20, "distance_to_the_next_valence_band_of_its_spin_eV": 0.0}, "structure": {"cell": {"a": 4.607, "b": 6.686, "c": 7.665, "alpha": 91.28, "beta": 92.78, "gamma": 105.55}, "sites": [["Co", "1a", 0, 0, 0], ["Co", "1h", 0.5, 0.5, 0.5], ["P", "2i", 0.0268, 0.6381, 0.2622], ["P", "2i", 0.3902, 0.7577, 0.81], ["O", "2i", 0.142, 0.3323, 0.5771], ["O", "2i", 0.1395, 0.8312, 0.1598], ["O", "2i", 0.1934, 0.5351, 0.8647], ["O", "2i", 0.2, 0.9126, 0.8205], ["O", "2i", 0.3022, 0.5563, 0.302], ["O", "2i", 0.3409, 0.21, 0.0575], ["O", "2i", 0.4559, 0.7412, 0.6183]], "relaxed_in": "r²SCAN+U (U = 2.3 eV on Co)", "starting_structure": "a calculated one from the Open Quantum Materials Database"}, "ground_state": {"method": "r²SCAN+U", "program": "dft", "energy_above_hull_meV_per_atom": 112, "magnetic_order": "antiferromagnetic"}, "notes_on_the_results": {"notes": ["Electrons: 4.43 mₑ along a, 150 at 8° from c and 210 at 7° from the normal to the ac plane, with a harmonic mean of 12.7. Their density-of-states mass, with all bands and valleys, is 9.01 mₑ. At the edge's own wavevector, the next band of its spin lies 0.08 eV higher. Among the states within 0.1 eV of the edge, that vertical distance is no smaller.", "Holes: 4.41 mₑ at 11° from [011], 7.78 at 15° from the normal to the bc plane and 65 at 13° from [01−1], with a harmonic mean of 8.09. Their density-of-states mass, with all bands and valleys, is 7.42 mₑ. At the edge's own wavevector, the next band of its spin lies 0.06 eV lower. Among the states within 0.1 eV of the edge, that vertical distance falls to zero.", "The gap of these bands, 1.21 eV, is well under HSE06's, 2.29, but HSE06 can overstate the gaps of such compounds, so either may be the nearer.", "The magnetic cell is twice as large as the crystal's primitive cell. That folds the bands, so the next band can be the same one, brought from another wavevector."], "on_the_method": {"known_error": "We have no test on magnets or on bands as narrow as its electrons' and holes', whose masses depend strongly on the functional and the U, and whose real carriers often hop as small polarons."}}, "run_times": {"this_property": ["r²SCAN+U single point with band energies, 5 runs (40 atoms, 96 k-points, spin-polarised): from 67 s (bands at 62 k-points) to 3.4 min (bands at 320 k-points) on 16 vCPUs (AMD EPYC), summing to 12 min.", "BoltzTraP2, band interpolation and Boltzmann transport (40 atoms, 24 bands, 575 irreducible k-points): 13 s on 4 vCPUs (AMD EPYC).", "Together these used 3.3 vCPU-hours."]}}